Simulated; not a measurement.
{"formula": "LiBa3N", "space_group": "P6_3/mmc", "property": "surface energy and work function", "of": {"face": "(1 1 -2 0)", "termination": "Ba, with LiBaN at 1.81 Å beneath it as cut"}, "method": {"name": "r²SCAN+rVV10 on a slab", "program": "dft", "known_error": "In our r²SCAN tests on four faces of Fe and Ni, work functions were 0.25 to 1.0 eV too low, and Fe's mean surface energy matched measurement; other magnets' are untested."}, "notes": ["The slab was started in the crystal's magnetic order, and no other was tried at the face.", "The surface stress is rough: in our test on one face of a metal, it went from 0.8 to 1.9 N/m with the mesh and the thickness.", "The cut breaks 8.2 Li–Ba (4.12 Å) bonds per nm², for the two new faces together.", "The slab is bare and stoichiometric. A learned potential (PET-OMat) chose its cut and starting positions, from which r²SCAN+rVV10 relaxed it. A reconstruction may have been missed, and no other thickness was tried."], "caution": "Some of these results are doubtful; see the notes after them.", "values": {"surface_energy_J_per_m2": 0.35, "work_function_eV": 2.67, "tensile_surface_stress_averaged_over_directions_N_per_m": 0.1, "outer_atoms_move_out_from_slab_middle_A": {"Ba": 0.05}}, "structure": {"cell": {"a": 8.215, "c": 6.851}, "sites": [["Li", "2c", "1/3", "2/3", 0.25], ["Ba", "6h", 0.8531, 0.7062, 0.25], ["N", "2a", 0, 0, 0]], "relaxed_in": "r²SCAN+rVV10", "starting_structure": "a calculated one from the Materials Project", "slab": {"atoms": 30, "thickness_A": 12.3, "surface_cell": {"a": 6.85, "b": 14.23, "gamma": 90.0}}}, "ground_state": {"method": "r²SCAN+rVV10", "program": "dft", "energy_above_hull_meV_per_atom": 0, "magnetic_order": "ferromagnetic", "kind_of_order_is_decided_in_this_method": false}, "notes_on_the_results": {"notes": ["The atoms of so soft a crystal can stay where the learned potential left them, with forces under the limit, so the outer atoms' moves are unsure.", "The remaining notes are on the crystal's structure and ground state.", "The magnetic order is undecided, since a rougher run with opposed spins, which are slight within the atomic spheres, ended near or below parallel spins and wasn't followed up. DFT often gives a metal weak moments that the real one lacks, so this one's may not be real."]}, "run_times": {"this_property": ["The learned potential PET-OMat, first guess at the structure, which DFT may not use (10 atoms): 8 s on 4 vCPUs (AMD EPYC).", "The learned potential PET-OMat, screening and relaxations of candidate slabs, 3 runs (at most 96 atoms): from 50 s (1 face) to 2.8 min (12 faces) on 16 vCPUs, summing to 5.3 min.", "r²SCAN+rVV10 relaxation in a fixed cell, 3 runs (spin-polarised, cell with vacuum): from 2.1 min (30 atoms, 18 k-points, 5 steps) to 11 min (30 atoms, 25 k-points, 7 steps) on 16 vCPUs (AMD EPYC), summing to 15 min.", "r²SCAN+rVV10 relaxation in a fixed cell (60 atoms, 12 k-points, spin-polarised, cell with vacuum, 13 steps): 29 min on 32 vCPUs (AMD EPYC).", "r²SCAN+rVV10 single point, 6 runs (spin-polarised): from 54 s (10 atoms, 512 k-points) to 10 min (30 atoms, 49 k-points, cell with vacuum) on 16 vCPUs (AMD EPYC), summing to 18 min.", "r²SCAN+rVV10 single point, with its SCF unconverged, 2 runs (60 atoms, 24 k-points, spin-polarised, cell with vacuum): 78 min to 2.6 h each on 32 vCPUs (AMD EPYC).", "r²SCAN+rVV10 single point, out of memory (60 atoms, 24 k-points, spin-polarised, cell with vacuum): 9 s on 32 vCPUs (AMD EPYC).", "Together these used 152 vCPU-hours.", "These runs were for 4 cuts of its faces together."]}}